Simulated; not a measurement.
{"formula": "Sr2YIrO6", "space_group": "Fm-3m", "property": "orbital make-up of the electronic states", "method": {"name": "r²SCAN, with Löwdin's projections of the states", "program": "our DFT code", "known_error": "In our tests on 61 crystals, our DFT code and VASP agreed within 0.05 eV on a centre and 1 point on a share nine times in ten, but another choice of orbitals often changes a share by 10 to 60% of itself, and typically moves a centre by 0.1 eV, or by 0.3 for an early metal's d and 0.7 for a metal's p."}, "notes": ["Our DFT code projects the states on free atoms' orbitals, made orthogonal by Löwdin's method, and our own script averages over energy, so counts and shares are approximate.", "A shell's centre is the mean energy of the middle 80% of its filled states, over all its element's atoms, and its marks are the means around their 10% and 90% points. Its count includes its share of the bonds, so a formally empty shell has one too.", "What a shell has below the lowest energy that is counted, as in the 2s bands of N, O and F, is left out, so its count can be short.", "Energies are from the Fermi level, and states are counted down to −12 eV. A shell may have gaps between its marks, so its centre is a mean and needn't be a level. Weight in a distant band can pull a mark far out, and the centre too.", "Densities of states are of both spins, and are converged to about 5%, except beside narrow peaks and in dips. Those at the Fermi level are averaged over about 0.1 eV, so beside a steep edge they take in its tail.", "The rest of the states lies in shells that aren't named, such as most elements' outer s, or in no orbital, as between the atoms. Most metals' empty p shells aren't projected on, so their neighbours' counts and shares take in part of that weight.", "The empty d shell of Sr is projected on for the shares, and not for the counts.", "The d shells of Sr and Y are wide enough to take in part of the neighbours' states, so their weight in the filled states and at the Fermi level can be too high.", "These states are calculated without spin–orbit coupling, which would split Ir 5d.", "The remaining notes are on the crystal's structure and ground state.", "Without a U, r²SCAN can turn an insulating oxide or halide with moments into a metal.", "The magnetic orders were compared without spin–orbit coupling, which is strong on Ir, and can change which is lowest.", "r²SCAN can give a metal moments that are too large, or that the real one lacks, and can choose the wrong order."], "caution": "The crystal's structure or ground state is in some doubt; see the notes after the results.", "structure": {"cell": {"a": 8.234}, "sites": [["Sr", "8c", 0.25, 0.25, 0.25], ["Y", "4a", 0, 0, 0], ["Ir", "4b", 0.5, 0.5, 0.5], ["O", "24e", 0.2641, 0, 0]], "relaxed_in": "r²SCAN", "starting_structure": "a calculated one from the Open Quantum Materials Database"}, "values": {"filled_shells": {"Y 4d": {"electrons_per_atom": 1.4, "centre_eV": -4.17, "lower_mark_eV": -6.8, "upper_mark_eV": -1.6}, "Ir 5d": {"electrons_per_atom": 6.3, "centre_eV": -4.82, "lower_mark_eV": -6.9, "upper_mark_eV": -0.5}, "O 2p": {"electrons_per_atom": 5.0, "centre_eV": -3.74, "lower_mark_eV": -6.5, "upper_mark_eV": -1.9}}, "states_at_the_fermi_level_per_eV_per_atom": 0.28, "mean_states_per_eV_per_atom_in_ranges_from_the_fermi_level": {"−1.5 to 0 eV": 0.26, "−0.3 to 0 eV": 0.21, "0 to 0.3 eV": 0.35, "0 to 1.5 eV": 0.13}, "shares_at_the_fermi_level_percent": {"Ir 5d": 56, "O 2p": 33, "Sr 4d": 4, "Y 4d": 3, "the rest": 4}, "states_at_the_fermi_level_per_eV_per_atom_of_its_element": {"Sr 4d": 0.05, "Y 4d": 0.09, "Ir 5d": 1.58, "O 2p": 0.16}}, "ground_state": {"method": "r²SCAN", "program": "our DFT code", "energy_above_hull_meV_per_atom": 33, "magnetic_order": "ferromagnetic"}, "notes_on_the_results": {"notes": ["Within 1.5 eV of the Fermi level the density of states, per eV and atom and averaged over about 0.1 eV, is highest (0.40) at −0.85 eV. It stays above half of that from −1.23 to −0.38 eV. Within 1.5 eV of the Fermi level it is lowest (0.000) at the upper end of that range.", "The remaining notes are on the crystal's structure and ground state.", "The crystal lies 33 meV per atom above another structure of this formula, one from the Materials Project in space group P2_1/c.", "The Ir ions lie on a symmetry axis and, by a rough count from the net moment, may have their d level partly filled. Uniform strains that split it led to no clearly lower state, but no run started from a Jahn–Teller distortion that alternates from ion to ion. So r²SCAN could have missed a gap that needs such a distortion, or an order of the orbitals or charges.", "Spin–orbit coupling takes the ground state's density of states at the Fermi level from 0.28 to 0.22 per eV per atom.", "By the formula's charges, its Ir has four 5d electrons, and in an octahedron spin–orbit coupling usually leaves such an ion with no moment (J = 0). So the real crystal may well have no moments on Ir, and no order of them. In our tests K₂OsBr₆ and Ba₂YIrO₆ kept their moments even with the coupling, though both are really non-magnetic (Warzanowski et al., doi:10.1103/PhysRevB.108.125120, 2023; and Hammerath et al., arXiv:1707.06027, 2017)."]}, "run_times": {"this_property": ["Our DFT code, r²SCAN single point with density of states, 2 runs (10 atoms, 8×8×8 k-mesh, 14×14×14 k-mesh for the density of states, spin-polarised): 15 to 18 s each on 16 vCPUs (AMD EPYC).", "Of these, the runs added for the analysis of the shells (methods run: r²SCAN) used 4.8 vCPU-minutes.", "Of these, the runs added for the analysis of the Fermi level (methods run: r²SCAN) used 4.0 vCPU-minutes.", "A calculation may also rest on runs that weren't added for it."]}}